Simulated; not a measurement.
{"material": "amorphous Sb₃₁Se₃₅Te₃₄", "nominal_atomic_percent": {"Sb": 31.0, "Se": 35.0, "Te": 34.0}, "how_its_cells_were_made": "A learned potential (a NEP) cooled 6 melts of about 100 atoms (starting temperature 1200 K) at 0.7 to 6.3 K/ps, under 0.3 GPa, and another, PET-MAD, annealed them. VASP, in r²SCAN+rVV10 without spin, then relaxed each glass's atoms and volume at 0 K. The melts were cooled under a load, which was chosen to bring six trial glasses near their measured densities. So fast a quench leaves more disorder than a real glass has, and the composition may really crystallise or unmix.", "cell": "Number 4 of 5. One cell's values scatter about the glass's.", "atoms_in_the_cell": {"Sb": 30, "Se": 34, "Te": 33}, "structure": {"method": "A learned potential's quench, last relaxed in r²SCAN+rVV10 by our DFT code.", "cubic_cell_side_angstrom": 14.646, "positions_angstrom": {"Sb": [[2.75, 8.01, 3.89], [3.13, 11.52, 7.41], [6.95, 4.82, 10.49], [6.57, 12.35, 6.25], [3.15, 0.72, 12.95], [10.36, 3.67, 6.85], [8.41, 5.0, 0.82], [14.15, 9.82, 4.52], [14.38, 12.25, 8.62], [10.07, 11.29, 9.11], [12.88, 9.89, 11.29], [7.39, 7.94, 12.48], [3.3, 2.25, 2.15], [3.75, 2.3, 8.87], [2.35, 12.98, 1.78], [7.21, 3.57, 5.05], [11.17, 1.89, 0.23], [9.74, 12.49, 13.12], [9.19, 1.74, 10.13], [12.83, 5.07, 2.17], [6.65, 13.25, 10.76], [6.09, 14.03, 0.44], [6.33, 8.54, 2.88], [12.97, 10.19, 0.66], [10.37, 8.15, 2.99], [3.0, 4.96, 6.57], [2.53, 10.3, 10.96], [8.83, 9.15, 6.15], [12.73, 6.67, 7.1], [3.55, 9.37, 14.62]], "Se": [[11.86, 7.3, 1.02], [4.92, 9.67, 12.48], [4.9, 13.43, 7.92], [0.37, 10.97, 13.07], [1.56, 0.72, 0.88], [0.32, 9.78, 9.25], [12.74, 4.37, 5.86], [11.42, 2.28, 8.81], [4.23, 13.01, 13.42], [4.28, 4.76, 9.26], [1.54, 8.92, 6.04], [6.36, 4.16, 2.68], [7.99, 10.41, 4.09], [9.6, 4.67, 11.08], [7.85, 14.52, 12.7], [12.82, 7.53, 4.59], [7.48, 10.45, 7.98], [7.75, 3.33, 8.44], [11.38, 10.57, 2.72], [10.23, 6.15, 7.71], [11.01, 8.89, 9.62], [8.34, 11.06, 11.45], [12.56, 4.03, 14.38], [5.12, 10.57, 1.72], [4.18, 9.82, 9.03], [8.74, 2.61, 14.27], [7.49, 0.93, 4.89], [11.08, 9.95, 13.41], [0.78, 9.21, 2.34], [4.65, 10.84, 5.4], [12.38, 12.52, 10.38], [7.11, 7.36, 9.96], [8.39, 14.12, 8.93], [8.28, 8.09, 1.2]], "Te": [[2.1, 3.92, 12.82], [4.57, 14.09, 3.06], [0.75, 2.05, 9.74], [11.18, 1.03, 4.57], [14.14, 7.28, 12.67], [13.72, 1.71, 3.47], [1.62, 5.44, 4.05], [11.44, 11.35, 6.39], [2.04, 14.57, 5.83], [13.11, 13.1, 0.95], [0.4, 5.04, 9.13], [10.21, 4.52, 3.09], [7.17, 6.7, 6.19], [0.25, 2.18, 5.9], [0.7, 12.95, 4.13], [1.71, 13.56, 10.18], [9.9, 6.31, 12.96], [14.2, 13.35, 13.04], [2.1, 7.57, 11.95], [5.05, 2.16, 14.55], [8.25, 11.73, 0.77], [7.98, 1.23, 2.3], [11.59, 14.14, 6.79], [5.78, 5.71, 13.35], [9.63, 13.6, 2.28], [12.91, 5.65, 10.6], [11.63, 0.82, 12.31], [4.48, 7.38, 6.43], [5.38, 1.48, 11.0], [4.59, 2.75, 5.78], [1.71, 4.39, 0.87], [4.52, 6.87, 0.97], [14.31, 2.46, 12.29]]}}, "density": {"method": "The volume that VASP's r²SCAN+rVV10 gave after the learned potential's quench.", "known_error": "It was about 4% under the measured density in 32 chalcogenide glasses and films.", "g_per_cm3": 5.58}, "thermal_conductivity": {"method": "Calculated by the harmonic theory of Allen and Feldman, in r²SCAN+rVV10 without spin, by our plane-wave PAW DFT code. That relaxed the cell's atoms again at its volume, to 0.003 eV/Å, and found its force constants by perturbation theory, at 300 eV and Γ. They were interpolated to 4×4×4 wavevectors. The long-ranged forces of the Born charges are left out in this cell, where the filled and empty levels at that k-point, which may be a defect's, lie within 0.5 eV, and the levels there are smeared by 0.05 eV. A mode's diffusivity sums its couplings to the others by the heat flux, and we gave that sum's delta function a Gaussian's standard deviation of 0.3 meV, which is four spacings of the lower half of the modes. The modes have Bose–Einstein statistics, and the structure is frozen at every temperature. Anharmonicity, the long free paths of sound waves, any electrons' heat and a film's interfaces are left out.", "known_error": "It usually reads low, and it failed its check on changes. For about 35 chalcogenide glasses and films at room temperature, it gave a median of about 0.75 of the measured value, and 0.6 to 1.15 for eight in ten. Most bulk selenides read about 0.7, as did Ge₂Sb₂Te₅, the best-measured film, while one laboratory's films and two Te-rich glasses mostly read high. It followed the changes among bulk Ge–Ga–Se glasses, but among like tellurides it did worse than assuming none. Other temperatures are unchecked, and many such glasses soften or crystallise below 600 K.", "cautions": ["Some of these results are doubtful; see the notes after them."], "at_300_k_w_per_m_k": 0.161, "along_x_y_and_z_at_300_k_w_per_m_k": [0.166, 0.165, 0.153], "by_temperature_w_per_m_k": {"100 K": 0.15, "150 K": 0.157, "200 K": 0.159, "250 K": 0.161, "300 K": 0.161, "400 K": 0.162, "500 K": 0.163, "600 K": 0.163}, "notes_on_the_results": {"cautions": ["In this cell, some interpolated modes away from Γ are imaginary, and are left out."]}}, "notes_on_the_results": {"remarks": ["1 of the 6 melts showed Bragg peaks at first, and ended amorphous only when cooled again, faster.", "One melt gave no relaxation. The relaxation stalled."]}, "run_times": ["r²SCAN+rVV10 relaxation, perturbation theory and Allen–Feldman sums in our DFT code (97 atoms): 909 s on 16 vCPUs (AMD EPYC)."]}